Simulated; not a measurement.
{"formula": "Cs2CuF5", "space_group": "P4/mmm", "property": "effective masses", "method": {"name": "r²SCAN without spin–orbit coupling or phonons, as the bare bands' conductivity masses, averaged over each edge's carriers at 300 K", "program": "The DFT code and BoltzTraP2 26.3.1"}, "notes": ["A carrier's mass is the harmonic mean over directions.", "The distance to the next band is the least at one k-point, among the states within 0.1 eV of the edge.", "The moments are held in their order, which a real crystal may have lost at 300 K. Another order, even of nearly the same energy, can halve or double a heavy mass.", "Values are capped at 50 mₑ. A heavier mass is only rough, and the interpolation's noise can make it far too light.", "The remaining notes are on the crystal's structure and ground state.", "r²SCAN can choose the wrong magnetic order, or give one to a crystal that really has none."], "caution": "Some of these results are doubtful; see the notes after them.", "structure": {"cell": {"a": 6.574, "c": 3.917}, "sites": [["Cs", "2e", 0, 0.5, 0.5], ["Cu", "1a", 0, 0, 0], ["F", "1b", 0, 0, 0.5], ["F", "4j", 0.202, 0.202, 0]], "relaxed_in": "r²SCAN", "starting_structure": "a calculated one from the Alexandria database"}, "values": {"electron_mass_mₑ": 3.1, "electron_masses_by_direction_mₑ": {"in the ab plane": "over 50", "along c": 1.0}, "electron_density_of_states_mass_mₑ": 11, "effective_density_of_conduction_states_at_300_K_per_cm3": 9.7e+20, "distance_to_the_next_conduction_band_of_its_spin_eV": 0.82, "hole_mass_mₑ": "over 50", "hole_masses_by_direction_mₑ": {"in the ab plane": "over 50", "along c": "over 50"}, "hole_density_of_states_mass_mₑ": 21, "effective_density_of_valence_states_at_300_K_per_cm3": 2.5e+21, "distance_to_the_next_valence_band_of_its_spin_eV": 0.51}, "ground_state": {"method": "r²SCAN", "program": "dft", "energy_above_hull_meV_per_atom": 0, "magnetic_order": "antiferromagnetic"}, "notes_on_the_results": {"notes": ["Electrons: 1400 mₑ in the ab plane and 1.04 along c, with a harmonic mean of 3.13. Their density-of-states mass, with all bands and valleys, is 11.4 mₑ. At the edge's own wavevector, the next band of its spin lies 0.93 eV higher. Among the states within 0.1 eV of the edge, that vertical distance falls to about 0.82 eV.", "Holes: 81 mₑ in the ab plane and 120 along c, with a harmonic mean of 90. Their density-of-states mass, with all bands and valleys, is 21.3 mₑ. At the edge's own wavevector, the next band of its spin lies 0.51 eV lower. Among the states within 0.1 eV of the edge, that vertical distance is no smaller.", "The gap of these bands, 1.27 eV, is well under HSE06's, 3.46, but HSE06 can overstate the gaps of such compounds, so either may be the nearer.", "The magnetic cell is twice as large as the crystal's primitive cell. That folds the bands, so the next band can be the same one, brought from another wavevector.", "The remaining notes are on the crystal's structure and ground state.", "Without a U, the gap in r²SCAN of a compound with moments on an open d shell can be several times too narrow."], "on_the_method": {"known_error": "We have no test on magnets or on bands as narrow as its electrons' and holes', whose masses depend strongly on the functional, and whose real carriers often hop as small polarons."}}, "run_times": {"this_property": ["r²SCAN single point with band energies, 5 runs (16 atoms, 5×5×5 k-mesh, spin-polarised): from 10 s (bands at 27 k-points) to 59 s (bands at 320 k-points) on 16 vCPUs (Intel Xeon), summing to 2.6 min.", "r²SCAN single point with band energies (16 atoms, 5×5×5 k-mesh, bands at 1 k-point, spin-polarised): 31 s on 4 vCPUs (Intel Xeon).", "BoltzTraP2, band interpolation and Boltzmann transport (16 atoms, 4 bands, 179 irreducible k-points): 3 s on 4 vCPUs (Intel Xeon).", "Together these used 44 vCPU-minutes."]}}